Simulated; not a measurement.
{"formula": "Pt2Te3", "space_group": "R-3m", "property": "dilute substitutional solute", "of": {"solute": "Cu"}, "method": {"name": "r²SCAN+rVV10 supercell, relaxed in a fixed cell and corrected for its strain", "program": "dft", "known_error": "In pure non-magnetic metals, plain r²SCAN missed 22 measured heats of solution by 0.13 eV on average and up to 0.5, 32 changes of volume by 0.6 Å³ and up to 3.8, with transition metals' the worst, and 18 bindings with a vacancy by 0.07 eV and up to 0.2, and all three heats at saturation were 0.3 to 0.7 eV too high; no compound was checked."}, "notes": ["One atom of Cu took the place of one of Pt or Te in a supercell of 70 atoms that repeats every 10.6 Å, and the atoms were relaxed in the fixed cell. Each of five unlike sites was calculated.", "An element's sites are numbered in the order in which the structure lists them.", "The values leave out spin–orbit coupling."], "values": {"replaces": "Pt", "site": ["Pt", "6c", 0, 0, 0.1526], "heat_of_solution_from_its_element_eV": 0.79, "chemical_potential_of_the_replaced_atom_for_that_heat_from_its_element_eV": -0.31, "heat_of_solution_at_saturation_eV": 0.89, "change_of_volume_Å3_per_solute_atom": -2.9}, "structure": {"cell": {"a": 4.012, "c": 51.653}, "sites": [["Pt", "6c", 0, 0, 0.0514], ["Pt", "6c", 0, 0, 0.1526], ["Te", "6c", 0, 0, 0.2551], ["Te", "6c", 0, 0, 0.3584], ["Te", "6c", 0, 0, 0.4625]], "relaxed_in": "r²SCAN+rVV10", "starting_structure": "a measured one from the Crystallography Open Database"}, "ground_state": {"method": "r²SCAN+rVV10", "program": "dft", "energy_above_hull_meV_per_atom": 0, "magnetic_order": "none"}, "notes_on_the_results": {"notes": ["Its heat of solution on Pt2 is 0.79 eV, counted from fcc Cu (space group Fm-3m). That is for the growth of the host that favours the solute most, with a chemical potential, counted from the element at 0 K, of −0.31 eV for Pt, in equilibrium with solid PtTe₂ from the Materials Project. The heat would be 1.17 eV on Pt1, 1.36 eV on Te2, 1.50 eV on Te1 and 1.76 eV on Te3, in the growth that favours each. So those differences needn't be site preferences. The Cu prefers the site of Pt2 to that of Te2 by 0.61 eV where the host is grown poorest in Pt, and the site of Pt2 to that of Te2 by 0.51 eV where it is poorest in Te. At saturation the heat on Pt2 is 0.89 eV, with chemical potentials, counted from the elements at 0 K, of −0.10 eV for Cu and −0.31 eV for Pt, in equilibrium with solid PtTe₂ from the Materials Project and solid PtCu₃ from the Materials Project. The higher the heat at saturation, the less dissolves.", "With the Cu on Pt2, relaxing moves the nearest atoms: 3 Te by 0.04 Å inwards; 3 Pt by 0.03 Å inwards. The Cu ends 0.07 Å off the site, and as nearest neighbours has 3 Te at 2.60 Å and 3 Pt at 2.67 Å. By the cell's stress and the host's bulk modulus, each atom of Cu would shrink the crystal by 2.9 Å³, or 12% of a mean atom's volume. The Cu has next to no moment.", "On Pt1 the Cu would change the volume by −4.0 Å³, and has 6 Te at 2.69 to 2.72 Å. On Te2 it would change the volume by −8.4 Å³, and has 3 Pt at 2.60 Å. On Te1 it would change the volume by −6.7 Å³, and has 3 Pt at 2.58 Å. On Te3 it would change the volume by +0.3 Å³, ends 1.08 Å off the site, and has 6 Pt at 2.45 to 2.76 Å and 1 Te at 2.78 Å.", "No site between the atoms was calculated. Each cell was relaxed again after the Cu had been pushed 0.3 Å off its place, so that no symmetry could hold it. That gained no more than 0.02 eV. A lower form may still have been missed. Zero-point motion and the entropy of vibrations are left out."]}, "run_times": {"this_property": ["Choice of a supercell: 2 s on 16 vCPUs (Intel Xeon).", "r²SCAN+rVV10 single point (10 atoms, 756 k-points): 34 s on 16 vCPUs (AMD EPYC).", "r²SCAN+rVV10 single point, 12 runs: from 35 s (10 atoms, 756 k-points) to 8.3 min (70 atoms, 108 k-points) on 16 vCPUs (AMD EPYC), summing to 50 min.", "r²SCAN+rVV10 relaxation in a fixed cell, 15 runs (70 atoms, 12 k-points): from 79 s (4 steps) to 4.1 min (12 steps) on 16 vCPUs, summing to 32 min.", "Together these used 22 vCPU-hours.", "Its runs, timed or not, include those on the perfect crystal, but not any shared ones behind its elements' energies and its competing phases."]}}